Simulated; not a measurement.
{"formula": "RbTlNbBr6", "space_group": "C2/c", "property": "effective masses", "method": {"name": "r²SCAN+rVV10 without spin–orbit coupling or phonons, as the bare bands' conductivity masses, averaged over each edge's carriers at 300 K", "program": "The DFT code and BoltzTraP2 26.3.1"}, "notes": ["A carrier's mass is the harmonic mean over directions.", "The distance to the next band is the least at one k-point, among the states within 0.1 eV of the edge.", "A density-of-states mass is that of one band with both spins which would hold as many carriers.", "Spin–orbit coupling on its heavy atoms can change the masses markedly.", "The moments are held in their order, which a real crystal may have lost at 300 K. Another order, even of nearly the same energy, can halve or double a heavy mass.", "Coordinates of k are in the reciprocal axes of the conventional cell.", "The remaining notes are on the crystal's structure and ground state.", "Without a U, the gap in r²SCAN+rVV10 of a compound with moments on an open d shell can be several times too narrow.", "r²SCAN+rVV10 can choose the wrong magnetic order, or give one to a crystal that really has none."], "caution": "Some of these results are doubtful; see the notes after them.", "values": {"electron_mass_mₑ": 5.2, "electron_masses_by_direction_mₑ": {"at 27° from a": 3.6, "along b": 5.2, "at 5° from [101]": 9.2}, "electron_density_of_states_mass_mₑ": 3.1, "effective_density_of_conduction_states_at_300_K_per_cm3": 1.4e+20, "conduction_bottom_at": "Γ", "distance_to_the_next_conduction_band_of_its_spin_eV": 0.0, "distance_to_the_conduction_bottom_of_the_other_spin_eV": 0.48, "hole_mass_mₑ": 5.3, "hole_masses_by_direction_mₑ": {"along a": 2.2, "along b": 11, "along c": 33}, "hole_density_of_states_mass_mₑ": 4.9, "effective_density_of_valence_states_at_300_K_per_cm3": 2.7e+20, "valence_top_at": "zone-boundary point k = (0.5, 0.5, −0.5)", "distance_to_the_next_valence_band_of_its_spin_eV": 0.0, "distance_to_the_valence_top_of_the_other_spin_eV": 1.62}, "structure": {"cell": {"a": 7.789, "b": 13.836, "c": 12.344, "beta": 90.27}, "sites": [["Rb", "4a", 0, 0, 0], ["Tl", "4e", 0, 0.3382, 0.25], ["Nb", "4e", 0, 0.6694, 0.25], ["Br", "8f", 0.1256, 0.4625, 0.6269], ["Br", "8f", 0.1344, 0.2012, 0.6265], ["Br", "8f", 0.2227, 0.1723, 0.1322]], "relaxed_in": "r²SCAN+rVV10", "starting_structure": "a calculated one from the Alexandria database"}, "ground_state": {"method": "r²SCAN+rVV10", "program": "dft", "energy_above_hull_meV_per_atom": 83, "magnetic_order": "ferromagnetic"}, "notes_on_the_results": {"notes": ["The gap of these bands, 0.34 eV, is well under HSE06's, 1.34, so their edges may be other states than the real ones, or have other shapes.", "The remaining notes are on the crystal's structure and ground state.", "The crystal's relaxation began in space group P-31c with 18 atoms in the primitive cell, and didn't keep that symmetry."], "on_the_method": {"known_error": "We have no test on magnets or on bands as narrow as its electrons' and holes', whose masses depend strongly on the functional, and whose real carriers often hop as small polarons."}}, "run_times": {"this_property": ["r²SCAN+rVV10 single point with band energies, 5 runs (18 atoms, 60 k-points, spin-polarised): from 40 s (bands at 139 k-points) to 2.8 min (bands at 320 k-points) on 16 vCPUs, summing to 8.3 min.", "BoltzTraP2, band interpolation and Boltzmann transport (18 atoms, 7 bands, 332 irreducible k-points): 4 s on 4 vCPUs (AMD EPYC).", "Together these used 2.2 vCPU-hours."]}}